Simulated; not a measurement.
{"formula": "Mg2AlTi3S8", "space_group": "R-3m", "property": "magnetic ground state among collinear orders", "method": {"name": "r²SCAN", "program": "dft", "known_error": "On metals with no moment on V to Ni or in an f shell in our tests, it told rightly whether a magnet has a net moment or is an antiferromagnet in 4 of 7, gave moments to 7 of 18 that have no magnetic order, and made weak magnets' moments several times too large. Its competing phases and elements may have used any of our builds. Put on one zero, their energies agreed within 0.13 meV per atom in nine of ten, but about one magnetic run in fifty ended in another state."}, "notes": ["The moments are spins alone, and a site's is that within a sphere whose radius is about 0.4 of its atom's shortest bond.", "The polarisation is averaged over about 0.1 eV.", "Without a U, r²SCAN can turn an insulating sulfide or selenide with moments into a metal, as r²SCAN did GaV₄S₈ in our tests, though most such metals had no gap in HSE06 either.", "r²SCAN can give a metal moments that are too large, or that the real one lacks, and can choose the wrong order."], "caution": "Some of these results are doubtful; see the notes after them.", "values": {"magnetic_order": "ferromagnetic", "kind_of_order_is_decided_in_this_method": false, "net_moment_μB_per_formula_unit": 3.0, "magnetisation_T": 0.13, "site_moments_μB": {"Al": 0.04, "Ti": [0.79, 0.76]}, "spin_polarisation_at_fermi_level_percent": 100, "whole_band_gap_of_the_insulating_spin_eV": 1.84, "list_of_orders": [{"order": "spins opposed in 1/3 of the Ti–Ti pairs at 3.63 Å, 2/3 at 6.28 Å and 1/3 at 6.39 Å", "energy_meV_per_magnetic_atom": -1.6}, {"order": "spins opposed in 2/3 of the Ti–Ti pairs at 3.63 Å, 2/3 at 6.28 Å and 2/3 at 6.39 Å", "energy_meV_per_magnetic_atom": -1.1}, {"order": "parallel spins", "energy_meV_per_magnetic_atom": 0}, {"order": "spins opposed in 2/3 of the Ti–Ti pairs at 3.63 Å, 1/3 at 6.28 Å and 2/3 at 6.39 Å", "energy_meV_per_magnetic_atom": 2.6}]}, "structure": {"cell": {"a": 7.262, "c": 18.126}, "sites": [["Mg", "6c", 0, 0, 0.3749], ["Al", "3a", 0, 0, 0], ["Ti", "9d", 0.5, 0, 0.5], ["S", "6c", 0, 0, 0.241], ["S", "18h", 0.1513, 0.8487, 0.084]], "relaxed_in": "r²SCAN", "starting_structure": "a calculated one from the Alexandria database"}, "ground_state": {"method": "r²SCAN", "program": "dft", "energy_above_hull_meV_per_atom": 69}, "notes_on_the_results": {"notes": ["By their coarse meshes of k-points, the list's energies can be several meV off.", "The magnetic order is undecided, since an order that lay near or below parallel spins in rougher runs has no final run on this structure. The values are for the lowest that has one.", "This is the lowest state found from eight collinear starts. The list's distances and energies, per Ti, are from rougher runs with fewer k-points, on the structure to which parallel spins first relaxed. With the two compared states relaxed and with the full k-points, the best other state (spins opposed in 2/3 of the pairs at 3.63 Å, 2/3 at 6.28 Å and 2/3 at 6.39 Å) lies 5.4 meV per Ti higher. The list leaves out further states, from +3.5 up.", "Parallel spins gain 16.0 meV per Ti by a distortion that changes the crystal's symmetry, to which an opposed order led.", "A distortion to a lower symmetry strains the crystal by up to 0.5% and shifts atoms by up to 0.02 Å, which is averaged out in the structure that is given.", "Another order, which lay 1.6 meV per Ti below parallel spins in the rougher runs, has no final run on this state's structure. So their lead may be smaller.", "It is a half-metal, with its gap in the minority spin."]}}